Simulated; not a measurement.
{"formula": "Cs3Eu4Cl12", "space_group": "Im-3", "property": "magnetic ground state among collinear orders", "method": {"name": "r²SCAN+rVV10", "program": "dft", "known_error": "On compounds whose moments are Eu's in our tests, it told rightly whether a magnet has a net moment or is an antiferromagnet in 40 of 65, gave a net moment to 25 of the 51 antiferromagnets, and gave moments to all 6 that have no magnetic order. Its competing phases and elements may have used any of our builds. Put on one zero, their energies agreed within 0.13 meV per atom in nine of ten, but about one magnetic run in fifty ended in another state."}, "notes": ["The moments are spins alone, and a site's is that within a sphere whose radius is about 0.4 of its atom's shortest bond.", "The polarisation is averaged over about 0.1 eV.", "Eu's filled 4f levels lie too high, and can add states of one spin at the Fermi level, so the polarisation may be far too large.", "r²SCAN puts Eu's filled 4f levels too high, which narrows the gap of a compound of divalent Eu or closes it, and its volume can be 5% too small.", "Going by its formulas, the lowest mixture of competing phases holds more trivalent Eu than the crystal does. r²SCAN binds that ion too weakly, and so puts the crystal too low against that mixture, by up to about 30 meV per atom.", "Without a U, r²SCAN+rVV10 can turn an insulating oxide or halide with moments into a metal."], "caution": "Some of these results are doubtful; see the notes after them.", "values": {"magnetic_order": "ferromagnetic", "kind_of_order_is_decided_in_this_method": false, "net_moment_μB_per_formula_unit": 27.0, "magnetisation_T": 0.47, "site_moments_μB": {"Eu": 6.65}, "spin_polarisation_at_fermi_level_percent": 100, "whole_band_gap_of_the_insulating_spin_eV": 6.15, "list_of_orders": [{"order": "parallel spins", "energy_meV_per_magnetic_atom": 0}, {"order": "spins opposed in 1/3 of the Eu–Eu pairs at 5.53 Å", "energy_meV_per_magnetic_atom": 0.2}, {"order": "spins opposed in half of the Eu–Eu pairs at 5.53 Å", "energy_meV_per_magnetic_atom": 1.0}, {"order": "spins opposed in 2/3 of the Eu–Eu pairs at 5.53 Å", "energy_meV_per_magnetic_atom": 1.5}, {"order": "spins opposed in all of the Eu–Eu pairs at 5.53 Å", "energy_meV_per_magnetic_atom": 4.7}]}, "structure": {"cell": {"a": 11.059}, "sites": [["Cs", "6b", 0, 0.5, 0.5], ["Eu", "8c", 0.25, 0.25, 0.25], ["Cl", "24g", 0, 0.2378, 0.2804]], "relaxed_in": "r²SCAN+rVV10", "starting_structure": "a guess, made by putting other elements into another crystal's structure, and relaxing or resizing it with learned potentials"}, "ground_state": {"method": "r²SCAN+rVV10", "program": "dft", "energy_above_hull_meV_per_atom": 9}, "notes_on_the_results": {"notes": ["By their coarse meshes of k-points, the list's energies can be several meV off.", "The magnetic order is undecided, since the lowest states are too close to rank with confidence. One of them has opposed spins and no net moment, and the values are for another. The pairs that Cl bridges at over 140° are Eu–Cl–Eu at 5.53 Å (165°).", "This is the lowest state found from nine collinear starts. The list's distances and energies, per Eu, are from rougher runs with fewer k-points, on the structure relaxed from parallel spins. With the two compared states relaxed and with the full k-points, the best other state lies 0.2 meV per Eu higher.", "It is a half-metal, with its gap in the minority spin.", "r²SCAN+rVV10 can choose the wrong magnetic order in a metal."]}}